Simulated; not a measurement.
{"formula": "Zn2Ge2AsP3", "space_group": "C2", "property": "refractive index and optical absorption", "method": {"name": "r²SCAN by independent particles, moved to HSE06's gap, without excitons, local fields, phonons or spin–orbit coupling", "program": "dft", "known_error": "In our tests on 54 crystals with direct gaps over 1.2 eV, it missed the refractive index measured below the gap by 3% on average, while Abbe numbers were about a quarter too high, and absorption near the edge was often only half the measured."}, "notes": ["The onsets share the error of HSE06's gap. In our tests on 150 semiconductors to which it gave 1 to 4 eV, HSE06 missed the measured gap by 0.3 eV on average, and was up to about 1 eV too narrow in ionic ones.", "The remaining notes are on the crystal's structure and ground state.", "The gap in r²SCAN is typically 20 to 30% too narrow, by our tests."], "caution": "Some of these results are doubtful; see the notes after them.", "structure": {"cell": {"a": 12.141, "b": 5.493, "c": 5.511, "beta": 116.75}, "sites": [["Zn", "4c", 0.1291, 0, 0.87], ["Ge", "4c", 0.1264, 0.5134, 0.3812], ["As", "2a", 0, 0.2565, 0], ["P", "2b", 0, 0.7553, 0.5], ["P", "4c", 0.2501, 0.2593, 0.7442]], "relaxed_in": "r²SCAN", "starting_structure": "a calculated one from the Open Quantum Materials Database"}, "values": {"refractive_index_at_long_wavelengths": 3.22, "electronic_permittivity": 10.4, "refractive_index_at_589_nm": 3.82, "refractive_index_at_589_nm_by_polarisation": {"nearly perpendicular to the ab plane": 3.79, "along b": 3.81, "at 3° from a": 3.86}, "birefringence_at_long_wavelengths": 0.032, "birefringence_at_589_nm": 0.079, "abbe_number": null, "onset_of_direct_absorption_at_1_per_μm_eV": 2.07, "onset_above_band_gap_eV": 0.27, "onset_of_direct_absorption_at_10_per_μm_eV": 2.62, "direct_absorption_at_589_nm_per_μm": 1.4, "efficiency_of_an_ideal_solar_cell_0.5_μm_thick_by_direct_absorption_percent": 18.3}, "ground_state": {"method": "r²SCAN", "program": "dft", "energy_above_hull_meV_per_atom": 4, "magnetic_order": "none"}, "notes_on_the_results": {"notes": ["Every transition is moved up by 0.43 eV, which makes the least direct gap 1.94 eV, as in HSE06. The band gap in HSE06 is 1.80 eV, and without phonons nothing is absorbed between the two.", "The transition across r²SCAN's least direct gap, at Γ, is allowed: its Kane energy 2|p|²/m is 3.4 eV, as a mean over polarisations. Another strong transition lies only 0.08 eV higher, and isn't counted.", "Some polarisation reaches 1 per μm at 2.01 eV, and at 2.11 eV all of them do, a spread of 0.10 eV.", "Up to 9 eV, the mean ε₂, smoothed, has peaks of 12 at 3.0 eV and 17 at 4.7 eV.", "Light of 589 nm lies above the direct gap, so the index there is the real part of a complex one, which we haven't tested and which can change fast with the wavelength. The mean index rises by 0.7270 from 656 to 486 nm, for an Abbe number of 3.9, which doesn't count, since the crystal absorbs at or near those wavelengths.", "Sunlight (AM1.5G) offers 19.8 mA/cm² above the band gap of 1.80 eV, of which a film 500 nm thick on a mirror, with no reflection at its front, absorbs 13.4. With only the radiative loss of a perfect absorber with that gap, a film's efficiency would be 18.3%."]}, "run_times": {"this_property": ["HSE06 single point with band energies (8 atoms, 5×5×5 k-mesh, bands at 4 k-points): 69 s on 16 vCPUs (AMD EPYC).", "r²SCAN single point with independent-particle optics, 2 runs (8 atoms, 96 k-points): 23 s (1 k-point for the optics, 14 empty bands) and 4.2 min (32 empty bands) on 4 vCPUs.", "Together these used 37 vCPU-minutes."]}}